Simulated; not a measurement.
{"formula": "BaV2O6·H2O", "space_group": "P2_12_12_1", "property": "the paramagnet's gap, local moments and mass enhancement, from its d electrons' repulsion", "method": {"name": "DFT+DMFT, starting from the crystal as relaxed in r²SCAN", "program": "w2dynamics 1.1.5; Quantum ESPRESSO 7.5; TRIQS 4.0.2", "settings": {"double_counting": "following", "bands": "pbesol", "kelvin": 600, "anion_u": true}, "run_in": "PBEsol+DMFT at 600 K", "by_quantity": ["band gap: PBEsol+DMFT at 600 K, paramagnetic"], "in_general": "Dynamical mean-field theory solves open d shells' density–density repulsion by quantum Monte Carlo, without magnetic order, spin–orbit coupling or correlations between atoms. It starts from DFT, with a fixed U lowering anions' p levels. U is from linear response (±0.5 eV), and J 70% of the atom's. Gaps are mostly within 1 eV of measurement (Fe₂O₃'s is nearly doubled), γ within about threefold. Some Mott insulators stay metallic. This calculation starts from PBEsol's bands. In our tests its gaps on r²SCAN's and PBEsol's bands differed by up to about 0.8 eV, either way. On r²SCAN's its γ was lower in 9 of 10 metals, typically by 15%, and so further below measurement in 8. On r²SCAN's bands over a third of the high-spin oxides of Mn, Fe and Co didn't settle, and so got no values. On PBEsol's, the fluoride MnF₂'s gap is 2 to 4 eV too narrow. Quantum ESPRESSO gives the bands and U. TRIQS gives the orbitals and lattice sums, and w2dynamics the Monte Carlo, which TRIQS repeats. Our own scripts run the loop, fit the self-energy, and derive gaps, masses and γ.", "caveats": ["A broad band may give none, though it holds many states. The gap is found from a self-energy that is continued from imaginary frequencies, so gaps that differ by under about 0.4 eV may differ only by noise.", "Hund's coupling, the double counting and the use of a U on anions were chosen here to suit measured gaps, masses and heat capacities, perhaps including this crystal's."]}, "structure": {"cell": {"a": 7.39, "b": 8.996, "c": 9.797}, "sites": [["Ba", "4a", 0.237, 0.1051, 0.4737], ["V", "4a", 0.0308, 0.7708, 0.6769], ["V", "4a", 0.2215, 0.4971, 0.4918], ["O", "4a", 0.0075, 0.2373, 0.6607], ["O", "4a", 0.0558, 0.5956, 0.5911], ["O", "4a", 0.1023, 0.3818, 0.3954], ["O", "4a", 0.1051, 0.8598, 0.3353], ["O", "4a", 0.1419, 0.6041, 0.0848], ["O", "4a", 0.1573, 0.3734, 0.8896], ["O", "4a", 0.2139, 0.8733, 0.6705], ["H", "4a", 0.0156, 0.8719, 0.2628], ["H", "4a", 0.152, 0.7599, 0.3258]], "relaxed_in": "r²SCAN", "starting_structure": "one from the Crystallography Open Database (Avtamonova et al., Izvestiya Akademii Nauk SSSR, Neorganicheskie Materialy, 1988), to which we added H by geometry"}, "values": {"paramagnet's_state_by_DMFT_(insulator_semimetal_bad_metal_damped_metal_or_Fermi_liquid)": "insulator", "paramagnet's_gap_by_DMFT_in_eV": 3.8, "magnetic_ions'_share_of_the_states_at_the_poorer_edge_of_the_gap_by_DMFT_taken_as_0_if_there_is_no_gap_or_a_wide_band_sets_it_in_%": 0, "mass_enhancement_by_DMFT": null, "electronic_heat_capacity_coefficient_γ_by_DMFT_per_formula_unit_in_mJ/(mol_K²)": null, "paramagnet's_largest_lasting_local_moment_along_one_axis_by_DMFT_in_μB": 0.0, "largest_instantaneous_local_moment_along_one_axis_by_DMFT_in_μB": 1.48}, "notes_on_the_results": {"notes": ["DFT+DMFT of the paramagnet at 600 K, by w2dynamics and TRIQS on Quantum ESPRESSO's PBEsol bands without spin. The p levels are lowered by a fixed U, from linear response in other compounds: 8 eV on O. The d shells have U from linear response and J at 70% of the free atom's: 5.3 and 0.64 eV for V1; 5.3 and 0.64 eV for V2.", "The paramagnet is an insulator, with a gap of 3.8 eV, where the bands have a gap of 3.7 eV. In their nearest 0.5 eV, the main bodies of states are 2% V1 d and 2% V2 d on the filled side and 36% V1 d and 41% V2 d on the empty one.", "V1's d shell holds 2.62 electrons with its share of the bonds (2.82 in the bands), and that number fluctuates by ±1.02. Electrons in each orbital, lowest level first: e 0.45; e 0.52; t₂ 0.51; t₂ 0.55; t₂ 0.58.", "V1's moment is 1.48 μB at any instant, as a root mean square along one axis, and 0.00 μB of that lasts rather than being screened. Its d states peak at about −5.0, +2.6 and +4.4 eV from the middle of the gap.", "V2's d shell holds 2.62 electrons with its share of the bonds (2.82 in the bands), and that number fluctuates by ±1.02. Electrons in each orbital, lowest level first (x lies along a, and z at right angles to a and b): e 0.46; e 0.51; t₂ 0.51; t₂ (dxz) 0.55; t₂ 0.59.", "V2's moment is 1.48 μB at any instant, as a root mean square along one axis, and 0.02 μB of that lasts rather than being screened. Its d states peak at about −5.0, +2.6 and +4.7 eV from the middle of the gap. Peaks that lie over 1 eV away are rough, and may merge. A broad band may give none, though it holds many states. The gap is found from a self-energy that is continued from imaginary frequencies, so gaps that differ by under about 0.4 eV may differ only by noise."]}, "run_times": {"this_calculation": ["Quantum ESPRESSO, DFPT@PBEsol linear-response Hubbard U with its ground state (48 atoms, 2 perturbed atoms, coarse k- and q-meshes): 34 min on 16 vCPUs (Intel Xeon)."]}}